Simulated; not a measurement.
{"formula": "SrRhGa2", "space_group": "Cmcm", "property": "relaxed structure and formation energy", "method": {"name": "r²SCAN", "program": "dft", "known_error": "On alloys and other crystals with few anions or none in our tests, it missed measured formation enthalpies by 0.05 eV per atom and volumes by 1.5% on average. Its competing phases and elements may have used any of our builds. Put on one zero, their energies agreed within 0.13 meV per atom in nine of ten, but about one magnetic run in fifty ended in another state."}, "notes": ["A learned potential took the relaxation's first steps, and DFT finished it. No distortion of lower symmetry was looked for, except any that an order of spins or orbitals brings, so the crystal may be unstable against one.", "The hull is built from a list of measured and predicted phases of these elements, in the same method. Most of those were relaxed by a learned potential and then loosely by DFT, which in a few left the potential's cell as it was.", "In our tests the cohesive energies of 22 transition metals missed by 0.4 eV per atom on average, and a compound carries its elements' errors in proportion.", "The states at the Fermi level are averaged over about 0.1 eV.", "The formation energy is relative to fcc Sr (ferromagnetic in r²SCAN, unlike the real metal; the moments lower that metal by about 8 meV per Sr atom), fcc Rh and α-Ga.", "Our list of phases has no other structure of this formula, so none was compared."], "values": {"formation_energy_eV_per_atom": -0.65, "energy_above_hull_meV_per_atom": 56, "cohesive_energy_eV_per_atom": 3.88, "band_gap_eV": 0.0, "states_at_fermi_level_per_eV_per_atom": 0.47, "unenhanced_sommerfeld_coefficient_mJ_per_K2_per_mol_of_atoms": 1.12, "density_g_per_cm3": 6.45, "volume_Å3_per_atom": 21.25, "magnetic_order": "none", "dimensions_of_bonding": 3, "is_polar": false, "nearest_neighbours_Å": {"Rh–Ga": 2.55, "Sr–Rh": 3.02}, "neighbours": {"Sr": "3 Rh (1 at 3.02 and 2 at 3.32 Å), 10 Ga (4 at 3.35, 2 at 3.36 and 4 at 3.58 Å) and 2 Sr at 3.83 Å", "Rh": "6 Ga at 2.55 Å and 3 Sr (1 at 3.02 and 2 at 3.32 Å)", "Ga": "3 Rh at 2.55 Å, 3 Ga (1 at 2.79 and 2 at 2.82 Å) and 5 Sr (2 at 3.35, 1 at 3.36 and 2 at 3.58 Å)"}, "lowest_mixture_of_other_formulas": [{"formula": "SrRh2Ga2", "space_group": "Fddd", "share_of_atoms": 0.625, "formation_energy_eV_per_atom": -0.768, "structure_is_from": "the Materials Project"}, {"formula": "SrGa2", "space_group": "P6/mmm", "share_of_atoms": 0.375, "formation_energy_eV_per_atom": -0.602, "structure_is_from": "the Materials Project"}], "energy_above_that_mixture_meV_per_atom": 56}, "structure": {"cell": {"a": 4.167, "b": 11.215, "c": 7.275}, "sites": [["Sr", "4c", 0, 0.0529, 0.25], ["Rh", "4c", 0, 0.7832, 0.25], ["Ga", "8f", 0, 0.3255, 0.0581]], "relaxed_in": "r²SCAN", "before_relaxation": {"source": "a calculated one from the Alexandria database", "space_group": "Cmcm", "cell": {"a": 4.171, "b": 11.189, "c": 7.416}, "sites": [["Sr", "4c", 0, 0.0546, 0.25], ["Rh", "4c", 0, 0.7832, 0.25], ["Ga", "8f", 0, 0.3291, 0.0558]]}}, "notes_on_the_results": {"notes": ["The relaxed crystal is itself among the listed phases, one built by analogy with a form of SrRhIn₂.", "No lower state came from starting with parallel or opposed spins."]}, "run_times": {"relaxation_and_ground_state": ["The learned potential PET-MAD, first guess at the structure, which DFT may not use (8 atoms): 9 s on 4 vCPUs (Intel Xeon).", "r²SCAN single point, 7 runs (8 atoms): from 8 s (240 k-points, light settings) to 22 s (240 k-points, spin-polarised, light settings) on 4 vCPUs (AMD EPYC), summing to 1.8 min.", "r²SCAN single point, 4 runs (16 atoms, spin-polarised, light settings): from 8 s (120 k-points) to 16 s (150 k-points) on 16 vCPUs (AMD EPYC), summing to 46 s.", "r²SCAN relaxation, 2 runs (8 atoms, 5 steps): 10 s (240 k-points) and 13 s (540 k-points) on 16 vCPUs (AMD EPYC).", "r²SCAN single point with band energies (8 atoms, 300 k-points, bands at 244 k-points): 9 s on 16 vCPUs (AMD EPYC).", "Together these used 28 vCPU-minutes."]}}